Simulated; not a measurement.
{"step": "SiHOC(CH3)(CHC(CH3)(O))* → SiOC(CH3)(CHC(CH3)(O))* + H*", "face": "Ni(111)", "about": "Part of a network of reactions for the thermal atomic layer deposition of Ni on itself. The slab was cut from the crystal at rev-vdW-DF2's lattice (a = 3.497 Å), and is 6.1 Å thick, with its lowest 50% of atoms held. It's a magnet in rev-vdW-DF2, with up to 0.7 μB on an atom, and the learned potentials that proposed its structures take no spin. In rev-vdW-DF2's tests of this slab with Cl, CO and an adatom, a finer k-mesh than the energies' moved an energy of adsorption by up to 0.01 eV (0.8%), a wider cell (where the site was the same) by 0.007 eV (0.4%), and more held layers by 0.01 eV (0.6%), where the percentages are of those energies' mean size. r²SCAN+rVV10 makes the clean slab a stronger magnet than rev-vdW-DF2 does (0.81 μB an atom against 0.65), and can stand apart on it: counted from CH₄ and H₂, it puts a C atom 0.48 eV higher, against at most 0.13 on the pure metals without spin.", "method": "Plane-wave PAW DFT in our DFT code. rev-vdW-DF2 made the structures and vibrations, from starts that learned potentials proposed, and r²SCAN+rVV10, optB88-vdW and RPBE are single points on those structures. optB88-vdW is close kin to rev-vdW-DF2, so their agreement shows little, and RPBE has no dispersion, so it binds large fragments too weakly. A star marks what is adsorbed. Each fragment is alone in its cell on a clean face, where a film that grows is crowded and rough. Energies are electronic, with no zero-point energy unless they say so. The slab is Ni64, with its lowest 32 atoms held, in a cell of 0.85 nm² by 22.5 Å, with a dipole correction. Its k-mesh is 2×2 shifted for structures and 3×3 shifted for energies, which are extrapolated from a Gaussian smearing of 0.2 eV. Each energy had a search for lower electronic states. rev-vdW-DF2's also tested for a magnet, and the other methods have spin only where it found one. Wavenumbers are with the slab held still, so by the reduced mass the stretch of a bond to one of its atoms is too low, by up to about half where that atom is much the lighter. Reactants and products are each at their lowest found, and apart, from runs that aren't among those timed here. Atoms count as bonded within 1.22 times the sum of their covalent radii plus 0.1 Å, and hollows of different stacking aren't told apart.", "search": "The learned potential PET-MAD began 18 scans and 40 guesses with the bonds half made, and refined the lowest, which it also tried at 24 other places. Another learned potential climbed from 32 copies of the lowest tops. DFT tried 2 of the lowest paths, and a lower one may exist. Moves between sites and conformers are taken to be faster than the step. One calculator jumped between all these structures, which is the likely cause of any warning on its trajectory's energy.", "known_errors": ["Against 15 barriers of small molecules on Ru, Rh, Ir and NiAl, derived from measurements (three are those of functionals that match molecular beams, one of them RPBE), the mean absolute error was 0.41 eV (46% of the mean size) in rev-vdW-DF2, 0.50 (55%) in r²SCAN+rVV10, 0.35 (39%) in optB88-vdW and 0.16 (18%) in RPBE. On average rev-vdW-DF2 put the 7 from the gas 0.56 eV (77%) too low, the 5 splittings on the surface 0.29 eV (31%) too low and the 3 recombinations 0.28 eV (22%) too high. In rev-vdW-DF2, 29 differences between them of over 0.2 eV (0.87 on average) were 58% off, and 86% had the right sign. So rev-vdW-DF2 missed our pass mark (0.2 eV and 25%, with differences under 50% off and 85% right in sign). RPBE met it. Trends between faces are barely tested. No measured case had a halogen, a precursor or a large ligand, or was on Mo or a silicide.", "A random 162 steps were searched again on PET-MAD alone, about three times as hard and from another seed. In rev-vdW-DF2 its top was over 0.1 eV lower (about 14% of a typical barrier) in 24, and that much higher in 11. Only 10 of the lower ones were converged saddles that lead to the products, and those were at most 0.5 eV lower.", "As a test of the program alone, VASP made r²SCAN+rVV10 single points on the same structures for 1099 steps of smaller fragments without spin. Its barriers differed from our DFT code's by a mean 0.004 eV (0.6% of their mean size), and by at most 0.03."], "outcome": "The top is a saddle that was converged on DFT's forces, with a negative curvature along its mode. DFT relaxations from its two sides gave the structures before and after it. Those could stop at 0.05 eV/Å, so either may be a shelf and no true minimum.", "top_above_the_reactants_eV": {"rev-vdW-DF2": 0.44, "r²SCAN+rVV10": 0.55, "optB88-vdW": 0.48, "RPBE": 0.44, "range": "0.11 eV, 23% of their mean size (0.11 eV without RPBE)"}, "reaction_energy_eV": {"rev-vdW-DF2": -0.14, "r²SCAN+rVV10": -0.02, "optB88-vdW": -0.1, "RPBE": -0.1, "range": "0.12 eV, of values near zero (0.12 eV without RPBE)", "signs": "too near zero to tell"}, "rates": {"about": "By transition-state theory, at kT/h over the highest in free energy of the top and the two sides, with no tunnelling, diffusion or count of equivalent paths. Where two fragments meet, a constant is per site, and is to be multiplied by both coverages. The adsorbate's atoms vibrate harmonically on a rigid slab, with imaginary modes and those under 50 cm⁻¹ raised to that, which understates the entropy of what is loosely bound.", "°C": [200, 300, 400], "forward": {"rev-vdW-DF2_zero_point_change_to_the_top_eV": -0.06, "rev-vdW-DF2_prefactor_over_the_top_at_300_°C_per_s": "9.8e+12", "log10_rate_constant_per_s": {"rev-vdW-DF2": [8.9, 9.7, 10.2], "r²SCAN+rVV10": [7.8, 8.7, 9.4], "optB88-vdW": [8.5, 9.4, 10.0], "RPBE": [8.9, 9.7, 10.2], "range": [1.1, 1.0, 0.8], "range_without_RPBE": [1.1, 1.0, 0.8]}}, "backward": {"rev-vdW-DF2_zero_point_change_to_the_top_eV": -0.05, "rev-vdW-DF2_prefactor_over_the_top_at_300_°C_per_s": "1.7e+13", "log10_rate_constant_per_s": {"rev-vdW-DF2": [7.5, 8.5, 9.3], "r²SCAN+rVV10": [7.7, 8.7, 9.5], "optB88-vdW": [7.6, 8.6, 9.4], "RPBE": [7.9, 8.9, 9.6], "range": [0.4, 0.4, 0.3], "range_without_RPBE": [0.2, 0.2, 0.2]}}}, "in_rev-vdW-DF2": {"apart": {"SiHOC(CH3)(CHC(CH3)(O))*": "C to 1 Ni (×2); O to 2 Ni; C to 2 Ni; Si to 3 Ni", "SiOC(CH3)(CHC(CH3)(O))*": "C to 1 Ni (×3); O to 2 Ni; Si to 4 Ni", "H*": "H to 3 Ni"}, "along_the_path": {"before": {"eV_against_the_top_on_the_structures_mesh": -0.47, "parting_Si15–H16_Å": 1.5, "bonded": "C to 1 Ni (×2); O to 2 Ni; C to 2 Ni; Si to 3 Ni"}, "top": {"eV_against_the_top_on_the_structures_mesh": 0.0, "parting_Si15–H16_Å": 2.19, "bonded": "C to 1 Ni (×3); O to 2 Ni; Si to 4 Ni; H to 1 Ni"}, "after": {"eV_against_the_top_on_the_structures_mesh": -0.64, "parting_Si15–H16_Å": 3.43, "bonded": "C to 1 Ni (×3); O to 2 Ni; Si to 4 Ni; H to 3 Ni"}}, "at_the_top": {"bonds_to_the_slab_Å": {"C5–Ni(s)": [1.99], "O6–Ni(s)": [2.0, 2.08], "C7–Ni(s)": [2.14], "C9–Ni(s)": [2.06], "Si15–Ni(s)": [2.13, 2.14, 2.27, 2.59], "H16–Ni(s)": [1.51]}, "own_bonds_Å": {"C1–C5": 1.51, "C5–O6": 1.36, "C5–C7": 1.47, "C7–C9": 1.44, "C9–C10": 1.5, "C9–O14": 1.44, "O14–Si15": 1.68}, "bader_charge_e": -0.02, "bader_charges_e": {"C1": 0.02, "C5": 0.51, "O6": -1.03, "C7": -0.12, "C9": 0.33, "C10": 0.03, "O14": -1.29, "Si15": 1.48}, "work_function_eV": {"clean": 5.33, "with_it": 4.41}, "d_band_centre_of_the_bonded_atoms_when_clean_eV": -1.46, "moment_of_the_cell_μB": {"clean": 41.45, "with_it": 39.04}, "largest_move_of_a_slab_atom_Å": 0.32, "wavenumbers_cm-1": "552i 94 102 121 163 181 185 208 215 217 237 263 268 284 313 370 392 414 457 522 582 744 796 815 876 918 967 986 1001 1056 1139 1210 1255 1342 1345 1354 1405 1407 1415 1424 1736 2906 2908 2969 2972 3006 3021 3044", "structure_Å": "C1 0.00 0.00 2.91; H2 -0.10 -1.04 2.57; H3 -1.00 0.46 2.96; H4 0.43 -0.01 3.93; C5 0.92 0.77 2.00; O6 2.07 0.12 1.66; C7 0.89 2.24 2.08; H8 -0.09 2.63 2.38; C9 1.99 3.12 2.35; C10 3.30 2.68 2.95; H11 3.58 1.67 2.64; H12 3.19 2.71 4.05; H13 4.11 3.38 2.68; O14 1.63 4.41 2.87; Si15 1.66 5.40 1.52; H16 1.55 7.58 1.72; Ni(s) 0.39 0.95 0.09; Ni(s) 1.71 -1.22 0.11; Ni(s) 2.99 0.90 0.05; Ni(s) 1.72 3.11 0.31; Ni(s) 0.31 5.15 -0.11; Ni(s) 3.06 5.16 -0.08; Ni(s) 1.69 7.28 0.25"}}, "run_times": ["a search for a fragment's poses with the learned potential PET-MAD (80 atoms): 676 s on 16 vCPUs (Intel Xeon).", "a search for a step's saddles with the learned potential PET-MAD (80 atoms): 943 s on 16 vCPUs (AMD EPYC).", "rev-vdW-DF2 search for a saddle and its ends in our DFT code, with the learned potential PET-MAD choosing the steps (80 atoms): 1,655 s on 16 vCPUs (Intel Xeon).", "rev-vdW-DF2 relaxation of a slab in our DFT code (64 atoms): 78 s on 16 vCPUs (AMD EPYC).", "rev-vdW-DF2 single point on a slab in our DFT code, with a search for lower electronic states, 3 runs (64 to 80 atoms): 145 to 312 s each on 16 vCPUs (AMD EPYC, Intel Xeon).", "r²SCAN+rVV10 single point on a slab in our DFT code, with a search for lower electronic states, 2 runs (64 to 80 atoms): 408 to 550 s each on 16 vCPUs (Intel Xeon).", "optB88-vdW single point on a slab in our DFT code, with a search for lower electronic states, 2 runs (64 to 80 atoms): 158 to 396 s each on 16 vCPUs (AMD EPYC, Intel Xeon).", "RPBE single point on a slab in our DFT code, with a search for lower electronic states, 2 runs (64 to 80 atoms): 235 to 316 s each on 16 vCPUs (AMD EPYC, Intel Xeon).", "searches for saddles and their ends with a learned potential, and not DFT (80 atoms): 24 s on one shared H100.", "rev-vdW-DF2 force constants of an adsorbate by finite differences in our DFT code, 3 runs (80 atoms): 1,013 to 2,609 s each on 16 vCPUs (AMD EPYC, Intel Xeon)."]}